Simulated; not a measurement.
{"formula": "Cs2BaNpSe4", "space_group": "P2/m", "property": "magnetic ground state among collinear orders", "method": {"name": "r²SCAN+rVV10", "program": "dft", "known_error": "On compounds of Ce, Yb and the actinides in our tests, it told rightly whether a magnet has a net moment or is an antiferromagnet in 29 of 41, and gave moments to 30 of 43 that have no magnetic order."}, "notes": ["The moments are spins alone, and a site's is that within a sphere whose radius is about 0.4 of its atom's shortest bond.", "A label such as Se1 counts that element's sites, in the structure's order.", "The values with spin–orbit coupling rest on a further run, with no atom moved and the spins started along c. All the others leave it out. A small change in an actinide's spin doesn't show that the coupling matters little.", "A partly filled 5f shell has several states in r²SCAN, and a calculation can end in one that is up to 0.1 eV per atom above the lowest, with another gap and another ranking of the magnetic orders.", "The moments on neptunium are the spins alone, without the orbital moment, which opposes the spin and is usually as large or larger. The real moments on neptunium, and their order, may be quite different, or they may vanish.", "r²SCAN puts the filled 5f levels of neptunium too high and the empty ones too low, so the real gap may be much wider than r²SCAN's."], "caution": "Some of these results are doubtful; see the notes after them.", "structure": {"cell": {"a": 7.964, "b": 4.433, "c": 8.62, "beta": 106.87}, "sites": [["Cs", "1a", 0, 0, 0], ["Cs", "1e", 0.5, 0.5, 0], ["Ba", "1f", 0, 0.5, 0.5], ["Np", "1g", 0.5, 0, 0.5], ["Se", "2m", 0.2715, 0, 0.6939], ["Se", "2n", 0.2979, 0.5, 0.3135]], "relaxed_in": "r²SCAN+rVV10", "starting_structure": "a calculated one from the Alexandria database"}, "values": {"magnetic_order": "ferromagnetic", "kind_of_order_is_decided_in_this_method": false, "net_moment_μB_per_formula_unit": 3.0, "magnetisation_T": 0.12, "site_moments_μB": {"Np": 3.08, "Se1": -0.06, "Se2": -0.06}, "with_spin_orbit": {"sizes_of_spin_moments_μB": {"Np": 2.92}, "net_spin_moment_μB_per_formula_unit": 2.88}, "without_it_on_the_same_k_points": {"sizes_of_spin_moments_μB": {"Np": 3.08}, "net_spin_moment_μB_per_formula_unit": 3.0}, "list_of_orders": [{"order": "spins opposed in none of the Np–Np pairs at 4.43 Å, none at 7.96 Å and all at 8.62 Å", "energy_meV_per_magnetic_atom": -0.2}, {"order": "parallel spins", "energy_meV_per_magnetic_atom": 0}, {"order": "spins opposed in none of the Np–Np pairs at 4.43 Å, half at 7.96 Å and all at 8.62 Å", "energy_meV_per_magnetic_atom": 0.1}, {"order": "spins opposed in none of the Np–Np pairs at 4.43 Å, half at 7.96 Å and none at 8.62 Å", "energy_meV_per_magnetic_atom": 0.2}, {"order": "spins opposed in all of the Np–Np pairs at 4.43 Å, all at 7.96 Å and none at 8.62 Å", "energy_meV_per_magnetic_atom": 11.7}]}, "ground_state": {"method": "r²SCAN+rVV10", "program": "dft", "energy_above_hull_meV_per_atom": 16}, "notes_on_the_results": {"notes": ["By their coarse meshes of k-points, the list's energies can be several meV off.", "The magnetic order is undecided, since the lowest states are too close to rank with confidence. One of them has opposed spins and no net moment, and the values are for another.", "No state is clearly lower than this one, of those found from 12 collinear starts. The list's distances and energies, per Np, are from rougher runs with fewer k-points, on the structure relaxed from parallel spins. With the full k-points, and relaxed only where that promised a gain, the best other state lies 0.2 meV per Np lower. That is so slight that parallel spins are shown by convention. In the rougher runs, an opposed order at +0.6 meV per Np has a gap in r²SCAN+rVV10 that is 0.18 eV wider than parallel spins'. The list leaves out further states, from +0.4 up."]}}